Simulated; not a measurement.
{"formula": "HfVFe4", "space_group": "F-43m", "property": "magnetic moments under pressure", "method": {"name": "r²SCAN, from cells of slightly less and more volume with the shape and atoms relaxed, at 0 K", "program": "dft", "known_error": "In our tests of r²SCAN on three strongly magnetic metals, the net moment's fall with pressure was within 12% of the measured one in two of them, but three times too small in YFe₂, and in 29 crystals whose d ln m/d ln V was 1 or more, another meta-GGA found no magnetic order in half, and typically differed by a factor of two in the rest."}, "notes": ["The values leave out spin–orbit coupling.", "The remaining notes are on the crystal's structure and ground state.", "r²SCAN puts the magnetic metals Cr, Fe and Co too low in energy beside many of their compounds, so one that has been made can seem unstable, most of all where that element is among its competing phases.", "r²SCAN can give a metal moments that are too large, or that the real one lacks, and can choose the wrong order."], "values": {"log_moment_slope_with_log_volume": 1.13, "hydrostatic_bulk_modulus_GPa": 148}, "structure": {"cell": {"a": 6.891}, "sites": [["Hf", "4a", 0, 0, 0], ["V", "4c", 0.25, 0.25, 0.25], ["Fe", "16e", 0.6245, 0.6245, 0.6245]], "relaxed_in": "r²SCAN", "starting_structure": "a calculated one from the Alexandria database"}, "ground_state": {"method": "r²SCAN", "program": "dft", "energy_above_hull_meV_per_atom": 83, "magnetic_order": "ferrimagnetic"}, "notes_on_the_results": {"notes": ["With 2% less and more volume (steps of 0.02 in ln V), and the shape and atoms relaxed, in the same magnetic order, the pressure changes by +3.06 and −2.85 GPa, which is a bulk modulus of 148 GPa.", "The integral of the spin density's size, which is 2.27 μB per atom, changes by −2.32% when squeezed and by +2.20% when stretched, so d ln m/d ln V is 1.13. The net moment changes by −0.104 and +0.073 μB per formula unit."]}, "run_times": {"this_property": ["r²SCAN relaxation in a fixed cell, 3 runs (6 atoms, 10×10×10 k-mesh, spin-polarised): from 11 s (2 steps) to 12 s (3 steps) on 16 vCPUs (Intel Xeon), summing to 34 s."]}}